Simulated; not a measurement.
{"formula": "ZnAl2Te4", "space_group": "I-4", "property": "point defect", "of": {"defect": "F on Te's site"}, "method": {"name": "r²SCAN+rVV10 supercell at one k-point, searched from several starting structures in PBEsol, corrected for its size, and set against HSE06's band edges", "program": "VASP 6.6.1, with our DFT code for the band edges and the permittivity, and pydefect 0.10.1 for the correction", "known_error": "Twenty donors' levels were 0.15 eV from measured ones on average, but the seven deeper than 0.1 eV were 0.4 off and the worst 1.4; formation energies were 0.5 eV off for Schottky and Frenkel pairs, nearly all in halides, and a like calculation of neutral oxygen vacancies was 0.8 eV off."}, "notes": ["Charges from +1 to −1 were calculated, in a supercell of 56 atoms whose images lie 12.0 Å apart. There, at one mean-value k-point, away from Γ, VASP relaxed eleven defect structures with PBEsol, and then, with r²SCAN+rVV10, the best at each charge that the defect held. A relaxation stops, often at its first step in the second functional, once it is predicted to gain under 4 meV more in the first or 8 meV in the second, and that gain is counted. One that runs out of steps may have up to 50 meV left. The size correction (after Kumagai and Oba) uses a static permittivity of 9.6 to 9.8 by axis.", "F₂ is taken as no richer than at 1000 K and 1 bar, and all else is at 0 K.", "The remaining notes are on the crystal's structure and ground state.", "The gap in r²SCAN+rVV10 is typically 20 to 30% too narrow, by our tests.", "With spin–orbit coupling a gap in r²SCAN+rVV10 is usually too narrow, so it needn't be nearer the real one than the gap without."], "caution": "Some of these results are doubtful; see the notes after them.", "values": {"host_band_gap_eV": 2.44, "stable_charges": [1, -1], "transition_levels": [{"charges": "+1/-1", "above_valence_band_eV": 1.36, "below_conduction_band_eV": 1.08}], "formation_energy_with_fermi_level_at_valence_band_top_eV": {"+1": 0.8, "0": 2.57, "-1": 3.52}, "formation_energy_with_fermi_level_in_mid_gap_eV": 2.02, "growth_for_these_energies": {"favours_the_defect": "most", "chemical_potentials_from_elements_at_0_K_eV": {"F": -5.21, "Te": -0.93}, "in_equilibrium_with": ["elemental Al", "solid ZnTe from the Materials Project", "solid AlF₃ from the Materials Project"]}, "capture_of_a_carrier": {"charge_before": 0, "captures": "electron", "zero_phonon_line_eV": 1.49, "relaxation_energy_eV": 1.12, "mean_phonon_energy_meV": 17, "huang_rhys_factor": 66.8, "classical_barrier_to_nonradiative_capture_eV": 0.03, "emission_peak_if_radiative_eV": null, "emission_width_at_300_K_eV": null}}, "structure": {"cell": {"a": 6, "c": 11.829}, "sites": [["Zn", "2a", 0, 0, 0], ["Al", "2b", 0, 0, 0.5], ["Al", "2c", 0, 0.5, 0.25], ["Te", "8g", 0.2349, 0.2617, 0.6328]], "relaxed_in": "r²SCAN+rVV10", "starting_structure": "a calculated one from the Materials Project"}, "ground_state": {"method": "r²SCAN+rVV10", "program": "our DFT code", "energy_above_hull_meV_per_atom": 0, "magnetic_order": "none"}, "notes_on_the_results": {"notes": ["Aligned by the mean electrostatic potential, HSE06's valence-band top lies 0.26 eV below r²SCAN+rVV10's, and its conduction-band bottom 0.15 eV above r²SCAN+rVV10's, whose gap is 2.04 eV with the supercell's settings. These values leave out spin–orbit coupling, which narrows the ground state's gap by 0.27 eV. Unless it is said below, a deep level stays put while those edges move, so its depth changes by that edge's shift.", "The level (+1/−1) takes more than one electron at once (negative U), and there the charge 0 lies 0.41 eV higher.", "At a charge of +1, it has 2 Al at 1.88 Å, where Te had 2 Al at 2.63 Å and 1 Zn at 2.65 Å (of which 1 Zn is now 4.11 Å away), and lies 1.2 Å off the site, and one Zn atom has moved 0.7 Å away from the defect's site. At a charge of −1, it has 2 Al at 1.77 to 2.00 Å, where Te had 2 Al at 2.63 Å and 1 Zn at 2.65 Å (of which 1 Zn is now 3.09 Å away), and lies 1.3 Å off the site, and one Al atom has moved 0.9 Å towards the defect's site.", "At a charge of 0 the defect can capture an electron from the conduction-band bottom, which frees 1.49 eV. The atoms then move, by 6.9 amu^½ Å in mass-weighted distance, and give 1.12 eV to phonons, so the emission peaks at 0.37 eV. Of that relaxation, 0.03 eV is the correction for the cell's size, mostly for the ions' polarisation beyond it. The motion and its forces are only those within the cell. By the forces that set off that motion, the phonons' mean energy is 17 meV, and so the Huang–Rhys factor is 67. That makes the band 0.32 eV wide at half its height in the cold, and 0.58 eV at 300 K. The two states' parabolas cross 0.03 eV up, which is the classical barrier to capture without light. Any error in HSE06's gap passes into these energies. This capture is at the level (0/−1), 0.96 eV above the valence-band top and 1.49 eV below the conduction-band bottom. That isn't among the levels above, since the state at a charge of 0 misses being stable by 0.41 eV where it comes nearest. In that state, with one unpaired electron and 53% of the atoms' spin on one Zn, one Al and one Te, it has 2 Al at 1.82 to 1.94 Å, where Te had 2 Al at 2.63 Å and 1 Zn at 2.65 Å (of which 1 Zn is now 3.31 Å away), and lies 1.2 Å off the site. Stiff modes rule the phonons' mean energy, so the Huang–Rhys factor is a lower bound. By these energies so much of what the capture frees goes to phonons that it would hardly give light, so its peak and width are only for information. In our tests in GaN, this method's emission peaks were 0.15 to 0.9 eV too low.", "Only the nearest neighbours are listed, so longer bonds may be left out. HSE06 often makes so wide a gap too narrow, by a few tenths of an eV or, in the widest, by over 2 eV, so levels may lie further from one edge or both than is given, and one just inside the true gap may be missed. The edges' error also passes into the formation energies of charged states, and of those with a shallow or localised carrier."]}, "run_times": {"this_property": ["Our DFT code, r²SCAN single point, 2 runs (7 atoms): 8 s (4×4×4 k-mesh) and 13 s (200 k-points) on 4 vCPUs (AMD EPYC).", "Our DFT code, r²SCAN single point with band energies, 3 runs (7 atoms): from 8 s (5×5×5 k-mesh, bands at 4 k-points) to 15 s (4×4×4 k-mesh, bands at 62 k-points) on 4 vCPUs (AMD EPYC), summing to 37 s.", "Our DFT code, HSE06 single point with band energies (7 atoms, 4×4×4 k-mesh, bands at 2 k-points): 48 s on 16 vCPUs (AMD EPYC).", "Our DFT code, r²SCAN DFPT Γ-point phonons, permittivity and Born charges with their ground state (7 atoms, 75 k-points, 7×7×7 k-mesh for the density and further k-points of its own for the field's response): 44 s on 16 vCPUs (AMD EPYC).", "pydefect, finite-size charge corrections, 16 runs: 2 to 3 s each on 4 vCPUs (AMD EPYC), summing to 43 s.", "Its runs, timed or not, include those on the perfect crystal, and any on an element, but not those behind its hull of competing phases."]}}